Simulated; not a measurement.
{"title": "The resistivity that dilute O adds to Pt2Al3", "method": "Plane-wave PAW DFT in our DFT code, at 570 eV with a Fermi–Dirac smearing of 0.1 eV. In a small cell of 90 sites, r²SCAN relaxed each defect from one or more shaken starts with no symmetry, and the lowest end was searched for lower electronic and magnetic states in each functional but LAK, which is run without spin, and only where r²SCAN finds no moment. A moment that gains under 0.01 eV is dropped. That form, and up to two within 0.2 eV of it, were then relaxed with their symmetry held in a large cell of 180 sites at the crystal's own lattice, which chose between them. The resistivity is that of a lone defect in the infinite metal, to all orders in the large cell's self-consistent potential (on 3×3×3 k-points), and is averaged over its equivalent sites and orientations. One at.% is one defect for each 100 of the crystal's atoms. Between the sites, a separate search in that small cell began from the host's own relaxed interstitials, with the guest in the place of a neighbouring host atom. Up to five of its lowest new ends were further starts, and were ranked in the large cell too. One is taken if it's lower by about 0.02 eV or more. At the Al site 1a and the Al site 2d, a separate search in that small cell began with the guest in holes beside the empty site, or in the place of an unlike neighbour that had moved onto it. A few of its lowest new ends were further starts, and were ranked in the large cell too. One is taken if it's lower by about 0.02 eV or more. At the Al site 1a and the Al site 2d, a lower form of another sort, with the guest well off that site or a host atom off its own, is given separately, as a pair. Its gain is from the final runs, while the energies of the next lowest ends are the relaxations', so the two can differ. PBEsol, RPBE and LAK take the same structure, scaled to their own volume of the crystal. It's the cold, dilute limit, with no phonons, clusters or Kondo effect, and with no spin–orbit coupling unless that is named.", "our tests": "In our r²SCAN tests on about ten symmetric defects in six good metals, a denser mesh or a smearing of 0.04 eV changed the resistivity by at most 2%, and a cell of half the size by at most 4% (or 5% for one very weak scatterer). On 28 impurities' places, about twice as many fresh starts of the same kinds found nothing lower by more than about 0.01 eV, but other kinds of start often did. The functionals' spread is no bound on the error. Every guest between the sites also had a separate search, which began with it in a host atom's place. That found a lower form for about one in twelve, all in compounds, and their records give that form or tell of it. About half of all the guests between the sites also had a wider search in VASP, which led to a form lower than ours for about 4% of them, so some of the rest probably have one too. Where H, B, C, N, O, F, P, S, Cl or Ar stands for a host atom, it was also searched from farther off that site. That found a lower form or pair at about one site in five, as their records say. Other guests had that search only in a few roomy hosts. About 600 of the searched sites also had a wider search in VASP, which led to a still lower form or pair at about 4% of them, so some of the rest probably have one too.", "lab check": "This method passed its lab check on elemental metals. The main method differed from the measured residual resistivities of 67 solutes and vacancies, in 12 elemental metals, by 30% on average, where our limit for passing is 35%. The 6 vacancies were off by a factor of 1.6 on average (5 too high), and the 12 solutes in cobalt by a factor of 1.6 on average (11 too low). The worst was a magnetic solute, too low by a factor of 4.9 in r²SCAN, but within a quarter in three other functionals. The main method differed from 6 less certain values, among them Ru's only two, by a factor of 2.3 on average. We found no measurement for Rh, Ir or a compound.", "host": {"formula": "Pt2Al3", "structure": "space group P-3m1", "space group": "P-3m1 (164)", "a, b and c in r²SCAN, Å": [4.211, 4.211, 5.194]}, "defects": [{"defect": "O as an extra atom that has pushed Pt off its site", "the added resistivity in the dilute limit, in µΩ·cm per at.%, as a mean over directions": {"r²SCAN": 35.4, "PBEsol": 34.6, "RPBE": 34.3, "LAK": 36.0}, "the methods' range, as % of their mean": 5, "that resistivity along each axis, in r²SCAN": {"a": 27.7, "c": 51.0}, "that resistivity from the small cell, in r²SCAN": {"relaxed": 35.7, "relaxed, with spin–orbit coupling": 42.8}, "the relaxed defect, in r²SCAN": {"nearest atoms' distances from it, Å (and those of their sites in the perfect crystal)": ["1 Al at 1.86 (1.91)", "1 Al at 1.95 (1.98)", "1 Al at 2.00 (2.25)", "1 Al at 2.05 (2.25)"], "largest move of a host atom, Å": 3.01, "its distance from the nearest site, which is Pt's, Å": 1.38, "host atoms that moved over 1 Å": ["Pt by 3.01 Å, to 2.53 Å from the nearest site, which is Al's"], "swelling of the crystal at a fixed number of sites, Å³, from the stress": 1.5, "Bader charge, e": -1.83, "host atoms' median Bader charges, e": {"Pt": -3.2}}, "search": {"starts": 8, "of which ended in this form": 1, "next lowest ends, in r²SCAN": [{"eV higher, in the large cell": 0.6, "nearest atoms": {"Al": 2}, "shortest distance, Å": 1.74}, {"eV higher, in the large cell": 0.65, "nearest atoms": {"Al": 3, "Pt": 1}, "shortest distance, Å": 1.86}]}, "doubts": ["Some of these results are doubtful; see the notes after them."], "notes_on_the_results": {"doubts": ["A host atom has moved 3.01 Å from its site, so the method is less reliable for it.", "Spin–orbit coupling, which these values lack, raises the small cell's by 20%."]}}, {"defect": "O beside a vacancy on the Al site 1a", "the added resistivity in the dilute limit, in µΩ·cm per at.%, as a mean over directions": {"r²SCAN": 39.1, "PBEsol": 37.6, "RPBE": 38.5, "LAK": 40.4}, "the methods' range, as % of their mean": 7, "that resistivity along each axis, in r²SCAN": {"a": 27.6, "c": 62.3}, "that resistivity from the small cell, in r²SCAN": {"relaxed": 39.2, "with the host's atoms left on their sites": 36.3, "relaxed, with spin–orbit coupling": 43.9}, "the relaxed defect, in r²SCAN": {"nearest atoms' distances from it, Å (and those of their sites in the perfect crystal)": ["1 Al at 1.83 (1.74)", "2 Al at 1.91 (2.12)", "1 Pt at 2.12 (1.75)"], "largest move of a host atom, Å": 0.38, "distance from the site's middle, Å": 2.44, "swelling of the crystal at a fixed number of sites, Å³, from the stress": 3.0, "Bader charge, e": -1.65, "host atoms' median Bader charges, e": {"Pt": -3.18}}, "search": {"starts": 8, "of which ended in this form": 2, "next lowest ends, in r²SCAN": [{"eV higher, in the small cell": 0.85, "nearest atoms": {"Al": 1}, "shortest distance, Å": 1.76}]}, "doubts": ["Some of these results are doubtful; see the notes after them."], "notes_on_the_results": {"doubts": ["In r²SCAN it's only metastable, since the same atoms are 0.59 eV lower as a pair: O at a vacancy of Pt, near Pt on the Al site 1a."]}}, {"defect": "O bound to a vacancy on the Al site 2d", "the added resistivity in the dilute limit, in µΩ·cm per at.%, as a mean over directions": {"r²SCAN": 31.5, "PBEsol": 30.6, "RPBE": 30.8, "LAK": 32.2}, "the methods' range, as % of their mean": 5, "that resistivity along each axis, in r²SCAN": {"a": 22.5, "c": 49.4}, "that resistivity from the small cell, in r²SCAN": {"relaxed": 32.0, "with the host's atoms left on their sites": 41.9, "relaxed, with spin–orbit coupling": 35.9}, "the relaxed defect, in r²SCAN": {"nearest atoms' distances from it, Å (and those of their sites in the perfect crystal)": ["2 Al at 1.89 (2.12)", "1 Al at 1.94 (2.05)", "1 Pt at 2.16 (1.78)"], "largest move of a host atom, Å": 0.38, "distance from the site's middle, Å": 2.14, "swelling of the crystal at a fixed number of sites, Å³, from the stress": 3.3, "Bader charge, e": -1.62, "host atoms' median Bader charges, e": {"Pt": -3.18}}, "search": {"starts": 7, "of which ended in this form": 3, "next lowest ends, in r²SCAN": [{"eV higher, in the small cell": 0.23, "nearest atoms": {"Al": 3, "Pt": 1}, "shortest distance, Å": 1.83}, {"eV higher, in the small cell": 0.25, "nearest atoms": {"Al": 4, "Pt": 1}, "shortest distance, Å": 1.94}, {"eV higher, in the small cell": 1.32, "nearest atoms": {"Al": 3, "Pt": 1}, "shortest distance, Å": 1.84}]}, "doubts": ["Some of these results are doubtful; see the notes after them."], "notes_on_the_results": {"doubts": ["In r²SCAN it's only metastable, since the same atoms are 0.71 eV lower as a pair: O at a vacancy of Pt, near Pt on the Al site 2d."]}}, {"defect": "O bound to a vacancy on the Pt site", "the added resistivity in the dilute limit, in µΩ·cm per at.%, as a mean over directions": {"r²SCAN": 26.6, "PBEsol": 25.9, "RPBE": 25.7, "LAK": 27.0}, "the methods' range, as % of their mean": 5, "that resistivity along each axis, in r²SCAN": {"a": 21.2, "c": 37.3}, "that resistivity from the small cell, in r²SCAN": {"relaxed": 26.9, "with the host's atoms left on their sites": 29.7, "relaxed, with spin–orbit coupling": 30.5}, "the relaxed defect, in r²SCAN": {"nearest atoms' distances from it, Å (and those of their sites in the perfect crystal)": ["1 Al at 1.78 (1.60)", "2 Al at 1.91 (2.19)"], "largest move of a host atom, Å": 0.3, "distance from the site's middle, Å": 1.19, "swelling of the crystal at a fixed number of sites, Å³, from the stress": -1.2, "Bader charge, e": -1.81, "host atoms' median Bader charges, e": {"Pt": -3.2}}, "search": {"starts": 7, "of which ended in this form": 2, "next lowest ends, in r²SCAN": [{"eV higher, in the large cell": 0.05, "nearest atoms": {"Al": 3}, "shortest distance, Å": 1.8}, {"eV higher, in the small cell": 1.31, "nearest atoms": {"Al": 3}, "shortest distance, Å": 1.78}]}}], "lower pairs": [{"defect": "O at a vacancy of Pt, near Pt on the Al site 1a", "the added resistivity in the dilute limit, in µΩ·cm per at.%, as a mean over directions": {"r²SCAN": 48.4, "PBEsol": 47.2, "RPBE": 47.1, "LAK": 49.4}, "the methods' range, as % of their mean": 5, "its energy less that of O beside a vacancy on the Al site 1a, which has the same atoms, eV": {"r²SCAN": -0.59, "PBEsol": -0.58, "RPBE": -0.5}, "that resistivity along each axis, in r²SCAN": {"a": 36.6, "c": 72.2}, "that resistivity from the small cell, in r²SCAN": {"relaxed": 49.5, "relaxed, with spin–orbit coupling": 56.8}, "the relaxed defect, in r²SCAN": {"nearest atoms' distances from it, Å (and those of their sites in the perfect crystal)": ["1 Al at 1.78 (1.61)", "1 Al at 1.85 (2.02)", "1 Al at 1.91 (2.31)"], "largest move of a host atom, Å": 2.22, "distance from the site's middle, Å": 3.53, "its distance from the nearest site, which is Pt's, Å": 1.29, "host atoms that moved over 1 Å": ["Pt by 2.22 Å, to 0.51 Å from the nearest site, which is Al's"], "swelling of the crystal at a fixed number of sites, Å³, from the stress": -0.4, "Bader charge, e": -1.8, "host atoms' median Bader charges, e": {"Pt": -3.19}}, "search": {"starts": 9, "of which ended in this form": 1, "next lowest ends, in r²SCAN": [{"eV higher, in the large cell": 0.59, "nearest atoms": {"Al": 3, "Pt": 1}, "shortest distance, Å": 1.83}]}}, {"defect": "O at a vacancy of Pt, near Pt on the Al site 2d", "the added resistivity in the dilute limit, in µΩ·cm per at.%, as a mean over directions": {"r²SCAN": 38.2, "PBEsol": 37.5, "RPBE": 37.4, "LAK": 38.7}, "the methods' range, as % of their mean": 3, "its energy less that of O bound to a vacancy on the Al site 2d, which has the same atoms, eV": {"r²SCAN": -0.71, "PBEsol": -0.8, "RPBE": -0.63}, "that resistivity along each axis, in r²SCAN": {"a": 28.0, "c": 58.4}, "that resistivity from the small cell, in r²SCAN": {"relaxed": 39.2, "relaxed, with spin–orbit coupling": 44.8}, "the relaxed defect, in r²SCAN": {"nearest atoms' distances from it, Å (and those of their sites in the perfect crystal)": ["1 Al at 1.90 (1.97)", "1 Al at 1.93 (2.18)", "2 Al at 2.00 (2.11)"], "largest move of a host atom, Å": 2.26, "distance from the site's middle, Å": 3.61, "its distance from the nearest site, which is Pt's, Å": 1.49, "host atoms that moved over 1 Å": ["Pt by 2.26 Å, to 0.37 Å from the nearest site, which is Al's"], "swelling of the crystal at a fixed number of sites, Å³, from the stress": -5.5, "Bader charge, e": -1.84, "host atoms' median Bader charges, e": {"Pt": -3.18}}, "search": {"starts": 8, "of which ended in this form": 1, "next lowest ends, in r²SCAN": [{"eV higher, in the large cell": 0.71, "nearest atoms": {"Al": 3, "Pt": 1}, "shortest distance, Å": 1.89}]}}], "where it sits": {"about": "Each place's energy over the lowest one's, in eV, with any host atom that it replaces returned to the crystal. Vibrations are left out, and this doesn't say how much dissolves. Those of the lower pairs that have a displaced host atom are left out of all this, and can be the lowest near a bound. The energies depend on the host's chemical potentials, and are given at the two outer bounds, where one of its own point defects costs nothing. A compound that forms a second phase first can stop an eV or more short of either. A functional is left out if those defects lack it, or if in it they would form by themselves. A place that is lowest at both bounds is lowest at any composition, and otherwise these don't settle it.", "at the bound that is rich in Pt": {"as an extra atom that has pushed Pt off its site": {"r²SCAN": 0.0, "PBEsol": 0.0, "RPBE": 0.0}, "beside a vacancy on the Al site 1a": {"r²SCAN": 1.07, "PBEsol": 1.43, "RPBE": 0.87}, "bound to a vacancy on the Al site 2d": {"r²SCAN": 0.9, "PBEsol": 1.21, "RPBE": 0.69}, "bound to a vacancy on the Pt site": {"r²SCAN": 0.62, "PBEsol": 0.62, "RPBE": 0.54}}, "at the bound that is rich in Al": {"as an extra atom that has pushed Pt off its site": {"r²SCAN": 1.98, "PBEsol": 1.64, "RPBE": 1.81}, "beside a vacancy on the Al site 1a": {"r²SCAN": 4.78, "PBEsol": 4.57, "RPBE": 4.24}, "bound to a vacancy on the Al site 2d": {"r²SCAN": 4.62, "PBEsol": 4.35, "RPBE": 4.06}, "bound to a vacancy on the Pt site": {"r²SCAN": 0.0, "PBEsol": 0.0, "RPBE": 0.0}}, "halfway between those": {"as an extra atom that has pushed Pt off its site": {"r²SCAN": 0.68, "PBEsol": 0.51, "RPBE": 0.64}, "beside a vacancy on the Al site 1a": {"r²SCAN": 2.62, "PBEsol": 2.69, "RPBE": 2.29}, "bound to a vacancy on the Al site 2d": {"r²SCAN": 2.45, "PBEsol": 2.47, "RPBE": 2.1}, "bound to a vacancy on the Pt site": {"r²SCAN": 0.0, "PBEsol": 0.0, "RPBE": 0.0}}}, "series": ["The resistivity of O between the sites in conductors for wiring", "The resistivity of foreign atoms between the sites of Pt2Al3", "The resistivity of O in place of an atom in conductors for wiring", "The resistivity of foreign atoms on the Al site 1a of Pt2Al3", "The resistivity of foreign atoms on the Al site 2d of Pt2Al3", "The resistivity of foreign atoms on the Pt site of Pt2Al3", "The resistivity of O paired with a vacancy or a displaced atom in conductors for wiring"], "structures, in r²SCAN": {"crystal": {"primitive vectors, Å": [[4.2111, 0.0, 0.0], [-2.1056, 3.6469, 0.0], [0.0, 0.0, 5.194]], "atoms, Å": ["Al 0 0 0", "Al 0 2.4313 3.3609", "Al 2.1056 1.2156 1.8331", "Pt 0 2.4313 0.8637", "Pt 2.1056 1.2156 4.3303"], "supercell, in primitive vectors": [[4, 2, -1], [-2, -4, -1], [-2, 2, -1]]}, "O as an extra atom that has pushed Pt off its site": {"place in the crystal, Å": [-9.391, 11.758, 3.434], "nearest atoms, from there": ["O 0 0 0", "Al 0.823 0.359 -1.627", "Al -1.201 1.531 -0.077", "Al -0.976 -0.674 1.613", "Al 0.842 -1.87 -0.026", "Pt -1.154 1.63 -2.59", "Pt 3.067 -0.827 -0.88", "Pt -1.173 1.646 2.637", "Pt -3.254 0.397 0.915", "Pt 0.982 -2.046 -2.567", "Pt 0.958 -2.045 2.61", "Pt -1.133 -3.202 0.905", "Al 0.957 2.803 1.948", "Al 2.984 -0.765 1.838", "Al 3.206 1.702 -0.023", "Al 0.936 0.387 3.516", "Al -3.273 0.393 -1.605", "Al -1.149 -0.82 -3.459", "Al -1.128 -3.251 -1.596", "Al -3.249 -2.027 -0.067", "Pt -1.099 3.981 0.876", "Pt 3.02 1.583 -2.495", "Pt 3.065 1.623 2.595", "Pt 0.966 0.396 -4.311", "Al -1.131 4.034 -1.605", "Pt 3.078 -3.211 0.866", "Al 0.955 2.829 -3.428"]}, "O beside a vacancy on the Al site 1a": {"place in the crystal, Å": [0.0, 0.0, 0.0], "nearest atoms, from there": ["O -1.051 0.607 -2.114", "Pt 2.103 -1.214 0.856", "Pt 0.001 2.443 0.853", "Pt -2.115 -1.222 0.853", "Pt 0.031 -2.489 -0.86", "Pt 2.171 1.218 -0.86", "Pt -2.329 1.345 -0.585", "Al -1.832 -1.117 -1.825", "Al 0.051 2.145 -1.825", "Al 2.047 1.187 1.794", "Al -0.004 -2.366 1.794", "Al 2.046 -1.181 -1.803", "Al -2.043 1.179 1.877", "Al 2.097 -1.21 3.348", "Al 0.007 2.43 3.356", "Al -2.101 -1.22 3.356", "Al 0.025 -2.466 -3.373", "Al 2.148 1.211 -3.373", "Al 2.097 3.622 -0.003", "Al -2.088 -3.628 -0.003", "Al 2.118 -3.647 0.012", "Al 4.218 -0.01 0.012", "Al -2.08 1.201 -3.507", "Al -2.115 3.7 0.039", "Al -4.262 -0.018 0.039", "Pt -4.209 -2.423 -0.88", "Pt -0.007 4.857 -0.88"]}, "O bound to a vacancy on the Al site 2d": {"place in the crystal, Å": [0.0, 2.431, 3.361], "nearest atoms, from there": ["O 0 -1.498 -1.531", "Pt 0 -0.009 2.669", "Al 1.87 -1.286 -1.417", "Al -1.87 -1.286 -1.417", "Pt 0 2.507 0.976", "Pt 2.202 -1.277 1.025", "Pt -2.202 -1.277 1.025", "Pt 0 0.276 -2.757", "Al 0 2.447 -1.5", "Al -2.052 1.175 1.697", "Al 2.052 1.175 1.697", "Al 0 -2.38 1.697", "Al 0 -2.424 -3.23", "Al 4.178 -0.023 -0.009", "Al -4.178 -0.023 -0.009", "Al -2.153 1.258 -3.374", "Al 2.153 1.258 -3.374", "Al -2.101 3.653 -0.007", "Al 2.101 3.653 -0.007", "Al 2.138 -3.684 0.007", "Al -2.138 -3.684 0.007", "Al 0 2.409 3.644", "Al -2.093 -1.211 3.663", "Al 2.093 -1.211 3.663", "Pt -2.104 -1.227 -4.192", "Pt 2.104 -1.227 -4.192"]}, "O bound to a vacancy on the Pt site": {"place in the crystal, Å": [0.0, 2.431, 0.864], "nearest atoms, from there": ["O -0.535 0.309 1.02", "Al -0.156 2.181 0.947", "Al -1.967 -0.956 0.947", "Al -0.001 0 -2.619", "Al 2.088 1.199 -1.039", "Al 0.006 -2.408 -1.039", "Al -0.005 0.003 2.695", "Al -2.12 1.224 -1.133", "Al 2.319 -1.339 0.967", "Pt 2.099 -1.212 -1.677", "Pt -2.116 -1.214 -1.716", "Pt -0.007 2.44 -1.716", "Pt 2.064 3.559 0.014", "Pt -2.05 -3.567 0.014", "Pt -2.103 3.598 -0.004", "Pt -4.167 0.023 -0.004", "Pt 2.086 -1.204 3.413", "Pt 2.092 -3.648 -0.001", "Pt 4.205 0.012 -0.001", "Pt 0 2.443 3.488", "Pt -2.116 -1.221 3.488", "Al 2.06 3.607 2.488", "Al -2.094 -3.587 2.488", "Al 2.102 -1.214 -4.203", "Al -2.097 -1.212 -4.217", "Al 0.001 2.422 -4.217"]}, "O at a vacancy of Pt, near Pt on the Al site 1a": {"place of the site that lost its atom, Å": [0.0, 0.0, 0.0], "nearest atoms, from there": ["Pt 0.225 0.104 -0.449", "Pt -2.089 -1.229 0.878", "Pt -0.022 2.485 0.867", "Pt 2.145 -1.267 0.878", "Pt -2.169 1.266 -0.85", "Pt -0.018 -2.563 -0.852", "Al 2.008 1.16 1.695", "Al 0.383 2.299 -1.759", "Al -2.002 -1.147 -1.795", "Al 1.99 -1.287 -1.774", "Al -2.072 1.194 1.821", "Al 0.003 -2.411 1.829", "O 2.253 1.928 -1.924", "Al -2.072 1.263 -3.334", "Al 0.001 2.434 3.35", "Al -2.093 -1.212 3.365", "Al 2.112 -1.223 3.355", "Al -0.02 -2.483 -3.361", "Al -4.186 0.012 -0.007", "Al 4.189 0.001 0.202", "Al -2.108 3.668 -0.03", "Al 2.109 3.66 0.254", "Al -2.117 -3.665 0.014", "Al 2.116 -3.684 0.027", "Al 2.157 1.242 -3.564", "Pt 2.104 -1.184 -4.267", "Pt 0.043 4.828 -0.877", "Pt 0 2.422 -4.325", "Al 4.021 2.478 -1.834", "Pt 4.26 2.455 -4.39"]}, "O at a vacancy of Pt, near Pt on the Al site 2d": {"place of the site that lost its atom, Å": [0.0, 2.431, 3.361], "nearest atoms, from there": ["Pt -0.323 -0.186 0.032", "Pt 0.011 0.007 -2.633", "Pt 0.016 2.513 1.013", "Pt 2.184 -1.243 1.013", "Al -0.011 2.297 -1.469", "Al 1.984 -1.158 -1.469", "Pt 0.023 0.013 2.74", "Al -2.077 -1.199 -1.418", "Al -0.124 -2.271 1.635", "Al -2.029 1.028 1.635", "Al 2.09 1.207 1.75", "O -3.124 -1.804 0.054", "Al 2.107 1.216 -3.367", "Al -2.116 1.213 -3.385", "Al -0.007 -2.439 -3.385", "Al 2.092 3.646 0", "Al 4.203 -0.011 0", "Al -2.09 3.648 0.004", "Al 2.115 -3.634 0.004", "Al -2.251 -3.601 -0.014", "Al -4.244 -0.149 -0.014", "Al -2.105 -1.215 3.598", "Al 2.093 -1.207 3.682", "Al 0.002 2.416 3.682", "Pt -2.096 -3.643 -2.498", "Pt -4.203 0.006 -2.498", "Al -4.037 -2.331 1.667", "Pt -2.091 -3.642 2.674", "Pt -4.2 0.01 2.674", "Pt -4.228 -4.869 0.984", "Pt -6.33 -1.227 0.984"]}}, "run_times": ["r²SCAN relaxation of the perfect crystal in our DFT code (5 atoms): 20 s on 8 vCPUs (Intel Xeon).", "r²SCAN relaxations from several starts, without symmetry, in our DFT code, 7 runs (90 to 91 atoms): 511 to 3,112 s each on 16 vCPUs (AMD EPYC, AMD EPYC 9R45, Intel Xeon).", "r²SCAN relaxation in our DFT code, 9 runs (180 to 181 atoms): 260 to 1,543 s each on 16 vCPUs (AMD EPYC, Intel Xeon).", "r²SCAN search for lower electronic states in our DFT code, 6 runs (90 to 91 atoms): 594 to 1,635 s each on 16 vCPUs (AMD EPYC, Intel Xeon, Intel Xeon 6975P-C).", "PBEsol stresses of the perfect crystal, for its volume, in our DFT code (5 atoms): 37 s on 8 vCPUs (AMD EPYC).", "PBEsol search for lower electronic states in our DFT code, 6 runs (90 to 91 atoms): 173 to 730 s each on 16 vCPUs (AMD EPYC, AMD EPYC 9755, Intel Xeon).", "RPBE stresses of the perfect crystal, for its volume, in our DFT code (5 atoms): 38 s on 8 vCPUs (AMD EPYC).", "RPBE search for lower electronic states in our DFT code, 6 runs (90 to 91 atoms): 209 to 426 s each on 16 vCPUs (AMD EPYC, Intel Xeon, Intel Xeon 6975P-C).", "r²SCAN residual resistivity in our DFT code, 15 runs (90 to 181 atoms): 134 to 870 s each on 16 vCPUs (AMD EPYC, Intel Xeon, Intel Xeon 6975P-C).", "PBEsol residual resistivity in our DFT code, in which at least one calculation stopped for want of memory, 2 runs: 225 to 910 s each on 16 vCPUs (AMD EPYC, Intel Xeon).", "PBEsol residual resistivity in our DFT code, 2 runs (180 to 181 atoms): 23 to 33 s each on one H100.", "RPBE residual resistivity in our DFT code, 5 runs (180 to 181 atoms): 220 to 776 s each on 16 vCPUs (AMD EPYC, AMD EPYC 9R45, Intel Xeon).", "LAK stresses of the perfect crystal, for its volume, in our DFT code (5 atoms): 61 s on 8 vCPUs (AMD EPYC).", "LAK residual resistivity in our DFT code, in which at least one calculation stopped for want of memory, 2 runs: 329 to 759 s each on 16 vCPUs (AMD EPYC, Intel Xeon).", "LAK residual resistivity in our DFT code, 2 runs (180 to 181 atoms): 30 to 41 s each on one H100.", "r²SCAN+SOC residual resistivity in our DFT code, in which at least one calculation stopped for want of memory, 6 runs: 83 to 1,714 s each on 16 vCPUs (AMD EPYC, Intel Xeon, Intel Xeon 6975P-C).", "r²SCAN+SOC residual resistivity in our DFT code, 6 runs (90 to 91 atoms): 42 to 57 s each on one H100.", "r²SCAN single point on the perfect supercell in our DFT code, 2 runs (90 to 180 atoms): 27 to 42 s each on 16 vCPUs (AMD EPYC).", "PBEsol single point on the perfect supercell in our DFT code (180 atoms): 39 s on 16 vCPUs (AMD EPYC).", "RPBE single point on the perfect supercell in our DFT code (180 atoms): 35 s on 16 vCPUs (AMD EPYC).", "r²SCAN stresses of the perfect crystal, for its volume, in our DFT code (5 atoms): 45 s on 8 vCPUs (AMD EPYC).", "PBEsol residual resistivity in our DFT code, 4 runs (180 atoms): 315 to 733 s each on 16 vCPUs (AMD EPYC, Intel Xeon).", "LAK residual resistivity in our DFT code, 4 runs (180 atoms): 310 to 794 s each on 16 vCPUs (AMD EPYC, AMD EPYC 9755, Intel Xeon, Intel Xeon 6975P-C).", "RPBE residual resistivity in our DFT code, in which at least one calculation stopped for want of memory: 345 s on 16 vCPUs (AMD EPYC).", "RPBE residual resistivity in our DFT code (180 atoms): 21 s on one H100."]}